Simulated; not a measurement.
{"formula": "Er3FeGe3", "space_group": "Cmcm", "property": "magnetic moments under pressure", "method": {"name": "r²SCAN, from cells of slightly less and more volume with the shape and atoms relaxed, at 0 K", "program": "our DFT code", "known_error": "In our tests of r²SCAN on three strongly magnetic metals, the net moment's fall with pressure was within 12% of the measured one in two of them, but three times too small in YFe₂, and in 29 crystals whose d ln m/d ln V was 1 or more, another meta-GGA found no magnetic order in half, and typically differed by a factor of two in the rest; none of those tests used our PAW files with 4f in the core."}, "notes": ["The remaining notes are on the crystal's structure and ground state.", "A real form can lie above another if it is made at high pressure or temperature. DFT can also misrank two forms, as r²SCAN puts rutile above anatase, and hcp Co above bcc.", "Er is calculated as trivalent, with its 4f electrons held in the core, so their moment and levels are left out. Its PAW file is pslibrary's, regenerated with an added f projector that was set by agreement with VASP.", "r²SCAN puts the magnetic metals Cr, Fe and Co too low in energy beside many of their compounds, so one that has been made can seem unstable, most of all where that element is among its competing phases.", "r²SCAN can give a metal moments that are too large, or that the real one lacks, and can choose the wrong order."], "caution": "The crystal's structure or ground state is in some doubt; see the notes after the results.", "values": {"log_moment_slope_with_log_volume": 0.52, "hydrostatic_bulk_modulus_GPa": 91.3}, "structure": {"cell": {"a": 4.082, "b": 10.41, "c": 13.449}, "sites": [["Er", "4c", 0, 0.0073, 0.25], ["Er", "8f", 0, 0.2876, 0.1016], ["Fe", "4a", 0, 0, 0], ["Ge", "4c", 0, 0.7291, 0.25], ["Ge", "8f", 0, 0.4257, 0.5923]], "relaxed_in": "r²SCAN", "starting_structure": "a calculated one from the Materials Project"}, "ground_state": {"method": "r²SCAN", "program": "our DFT code", "energy_above_hull_meV_per_atom": 89, "magnetic_order_without_4f_moments": "ferromagnetic", "kind_of_order_is_decided_in_this_method": false}, "notes_on_the_results": {"notes": ["With 2% less and more volume (steps of 0.02 in ln V), and the shape and atoms relaxed, in the same magnetic order, the pressure changes by +1.90 and −1.75 GPa, which is a bulk modulus of 91.3 GPa. Each 1% of volume changes a by 0.32%, b by 0.33% and c by 0.36%.", "The integral of the spin density's size, which is 0.53 μB per atom, changes by −1.07% when squeezed and by +1.00% when stretched, so d ln m/d ln V is 0.52. The net moment changes by −0.050 and +0.042 μB per formula unit.", "The remaining notes are on the crystal's structure and ground state.", "Another structure of this formula, one built by analogy with a form of Er₃FeSi₃, in space group C2/m, lies 63 meV per atom below the crystal.", "The magnetic order is undecided, since the lowest states are too close to rank with confidence."]}, "run_times": {"this_property": ["Our DFT code, r²SCAN relaxation in a fixed cell, 6 runs (14 atoms, 324 k-points, spin-polarised): from 54 s (1 step) to 1.7 min (3 steps) on 16 vCPUs, summing to 7.4 min."]}}